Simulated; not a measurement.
{"formula": "LaMnGe3", "space_group": "P6_3/mmc", "property": "Bader charges", "method": {"name": "r²SCAN, with Bader's analysis of the density", "program": "our DFT code", "known_error": "In our tests on over 100 crystals, our DFT code's and VASP's mean charges of an element differed by 0.01 e in the median, and by about 0.3 e at most, in perchlorates, where our DFT code's match a calculation with all the electrons."}, "notes": ["A Bader charge is not an oxidation state: in a salt it's usually smaller, and in an alloy it also counts how the atoms share the space.", "Our own script averages the atoms' charges, and gives any maximum of the density on a bond between two like atoms of a non-metal or metalloid to those atoms.", "Electrons between the atoms, as in an electride, count as an atom's unless the density has a maximum there.", "The remaining notes are on the crystal's structure and ground state.", "r²SCAN can give a metal moments that are too large, or that the real one lacks, and can choose the wrong order."], "caution": "The crystal's structure or ground state is in some doubt; see the notes after the results.", "values": {"mean_charges_e": {"La": 1.51, "Mn": 0.58, "Ge": -0.7}, "mean_basin_volumes_Å3": {"La": 21.5, "Mn": 12.8, "Ge": 22.1}}, "structure": {"cell": {"a": 6.235, "c": 5.969}, "sites": [["La", "2c", "1/3", "2/3", 0.25], ["Mn", "2a", 0, 0, 0], ["Ge", "6h", 0.8041, 0.6082, 0.25]], "relaxed_in": "r²SCAN", "starting_structure": "a calculated one from the Alexandria database"}, "ground_state": {"method": "r²SCAN", "program": "our DFT code", "energy_above_hull_meV_per_atom": 50, "magnetic_order": "ferromagnetic"}, "notes_on_the_results": {"notes": ["The remaining notes are on the crystal's structure and ground state.", "Learned potentials relaxed some other structures of this formula and put them higher, and DFT didn't calculate them, so one may still be lower."]}, "run_times": {"this_property": ["Our DFT code, r²SCAN single point with Bader charges (10 atoms, 576 k-points, spin-polarised): 16 s on 16 vCPUs (AMD EPYC)."]}}